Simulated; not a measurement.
{"formula": "MgPdAs", "space_group": "F-43m", "property": "orbital make-up of the electronic states", "method": {"name": "r²SCAN, with Löwdin's projections of the states", "program": "our DFT code", "known_error": "In our tests on 61 crystals, our DFT code and VASP agreed within 0.05 eV on a centre and 1 point on a share nine times in ten, but another choice of orbitals often changes a share by 10 to 60% of itself, and typically moves a centre by 0.1 eV, or by 0.3 for an early metal's d and 0.7 for a metal's p."}, "notes": ["Our DFT code projects the states on free atoms' orbitals, made orthogonal by Löwdin's method, and our own script averages over energy, so counts and shares are approximate.", "A shell's centre is the mean energy of the middle 80% of its filled states, over all its element's atoms, and its marks are the means around their 10% and 90% points. Its count includes its share of the bonds, so a formally empty shell has one too.", "Energies are from the Fermi level, and states are counted down to −12 eV, or −17 for As 4s and As 4p. A shell may have gaps between its marks, so its centre is a mean and needn't be a level. Weight in a distant band can pull a mark far out, and the centre too.", "Densities of states are of both spins, and are converged to about 5%, except beside narrow peaks and in dips. Those at the Fermi level are averaged over about 0.1 eV, so beside a steep edge they take in its tail.", "The rest of the states lies in shells that aren't named, such as most elements' outer s, or in no orbital, as between the atoms. Most metals' empty p shells aren't projected on, so their neighbours' counts and shares take in part of that weight."], "caution": "The crystal's structure or ground state is in some doubt; see the notes after the results.", "structure": {"cell": {"a": 6.037}, "sites": [["Mg", "4a", 0, 0, 0], ["Pd", "4c", 0.25, 0.25, 0.25], ["As", "4b", 0.5, 0.5, 0.5]], "relaxed_in": "r²SCAN", "starting_structure": "a calculated one, made by putting other elements into a structure from the Materials Project or the Crystallography Open Database and relaxing it with the learned potential PET-OMat"}, "values": {"filled_shells": {"Pd 4d": {"electrons_per_atom": 9.5, "centre_eV": -3.33, "lower_mark_eV": -4.8, "upper_mark_eV": -1.6}, "As 4s": {"electrons_per_atom": 1.8, "centre_eV": -11.03, "lower_mark_eV": -11.7, "upper_mark_eV": -5.3}, "As 4p": {"electrons_per_atom": 4.1, "centre_eV": -3.18, "lower_mark_eV": -5.4, "upper_mark_eV": -0.5}}, "states_at_the_fermi_level_per_eV_per_atom": 0.46, "mean_states_per_eV_per_atom_in_ranges_from_the_fermi_level": {"−1.5 to 0 eV": 0.55, "−0.3 to 0 eV": 0.48, "0 to 0.3 eV": 0.4, "0 to 1.5 eV": 0.21}, "shares_at_the_fermi_level_percent": {"As 4p": 58, "Pd 4d": 25, "As 4s": 3, "the rest": 13}, "states_at_the_fermi_level_per_eV_per_atom_of_its_element": {"Pd 4d": 0.35, "As 4s": 0.046, "As 4p": 0.79}}, "ground_state": {"method": "r²SCAN", "program": "our DFT code", "energy_above_hull_meV_per_atom": 44, "magnetic_order": "none"}, "notes_on_the_results": {"notes": ["Within 1.5 eV of the Fermi level the density of states, per eV and atom and averaged over about 0.1 eV, is highest (0.64) at −1.15 eV. Within 1.5 eV of the Fermi level it is lowest (0.071) at the upper end of that range.", "The remaining notes are on the crystal's structure and ground state.", "The crystal lies 44 meV per atom above another structure of this formula, one from our own calculations in space group I4/mmm."]}, "run_times": {"this_property": ["Our DFT code, r²SCAN single point with density of states (3 atoms, 10×10×10 k-mesh, 19×19×19 k-mesh for the density of states): 28 s on 4 vCPUs (Intel Xeon)."]}}